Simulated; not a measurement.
{"formula": "Fe3GaC", "space_group": "R-3m", "property": "plasma frequency and Fermi velocity", "method": {"name": "r²SCAN", "program": "The DFT code and BoltzTraP2 26.3.1", "known_error": "In our tests on 28 metals, its plasma frequencies missed the measured ones by 13% in the median and were mostly too high, most of all in the magnets Fe and FeSn, at 1.7 and 2.6 times the measured."}, "notes": ["BoltzTraP2 interpolated the bands from 4237 irreducible k-points. The sums over the Fermi surface are at 300 K, without spin–orbit coupling. The plasma frequency is Drude's, unscreened. All electrons are taken to have one mean free path λ, which isn't calculated. Correlations that make electrons heavier are left out.", "These are the figures of the magnetic order that is given, and can change much with that order.", "The remaining notes are on the crystal's structure and ground state.", "r²SCAN puts the magnetic metals Cr, Fe and Co too low in energy beside many of their compounds, so one that has been made can seem unstable, most of all where that element is among its competing phases.", "r²SCAN can give a metal moments that are too large, or that the real one lacks, and can choose the wrong order."], "values": {"plasma_frequency_eV": 1.72, "rms_fermi_velocity_1e5_m_per_s": 1.74, "resistivity_times_mean_free_path_1e-16_ohm_m2": 31.9, "lowest_plasma_frequency_eV": 1.71, "highest_plasma_frequency_eV": 1.74, "resistivity_times_mean_free_path_along_best_axis_1e-16_ohm_m2": 31.8, "resistivity_times_mean_free_path_along_worst_axis_1e-16_ohm_m2": 32.0}, "structure": {"cell": {"a": 5.304, "c": 6.943}, "sites": [["Fe", "9d", 0.5, 0, 0.5], ["Ga", "3b", 0, 0, 0.5], ["C", "3a", 0, 0, 0]], "relaxed_in": "r²SCAN", "starting_structure": "a calculated one, made by putting other elements into a structure from the Materials Project or the Crystallography Open Database and relaxing it with the learned potential PET-OMat"}, "ground_state": {"method": "r²SCAN", "program": "dft", "energy_above_hull_meV_per_atom": 134, "magnetic_order": "antiferromagnetic"}, "notes_on_the_results": {"notes": ["The plasma frequency is 1.71 eV in the ab plane and 1.74 along c, with a root mean square of 1.72. On their own k-mesh, these sums have 0.42 states per eV and atom at the Fermi level.", "The resistivity times λ is 32.0 × 10⁻¹⁶ Ω m² in the ab plane and 31.8 along c, with a harmonic mean of 31.9.", "The remaining notes are on the crystal's structure and ground state.", "The crystal's relaxation began in space group Pm-3m with 5 atoms in the primitive cell, and didn't keep that symmetry."]}, "run_times": {"this_property": ["r²SCAN single point with band energies, 15 runs (10 atoms, 800 k-points, spin-polarised): from 12 s (bands at 85 k-points) to 43 s (bands at 735 k-points) on 16 vCPUs (AMD EPYC), summing to 6.3 min.", "BoltzTraP2, band interpolation and Boltzmann transport, 4 runs (10 atoms, 10 bands): from 6 s (85 irreducible k-points) to 17 s (1,469 irreducible k-points) on 4 vCPUs (AMD EPYC), summing to 35 s.", "BoltzTraP2, band interpolation and Boltzmann transport (10 atoms, 10 bands, 4,237 irreducible k-points): 80 s on 32 vCPUs (AMD EPYC).", "Together these used 2.4 vCPU-hours."]}}